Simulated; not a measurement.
{"formula": "FeNi5Sb", "space_group": "P4/mmm", "property": "magnetic ground state among collinear orders", "method": {"name": "r²SCAN", "program": "dft", "known_error": "On metals of V to Ni other than oxides and halides in our tests, it told rightly whether a magnet has a net moment or is an antiferromagnet in 82 of 96, made strong magnets' net moments 14% too large on average, and gave moments to 13 of 22 that have no magnetic order. Its competing phases and elements may have used any of our builds. Put on one zero, their energies agreed within 0.13 meV per atom in nine of ten, but about one magnetic run in fifty ended in another state."}, "notes": ["The moments are spins alone, and a site's is that within a sphere whose radius is about 0.4 of its atom's shortest bond.", "A label such as Ni1 counts that element's sites, in the structure's order.", "The values with spin–orbit coupling rest on a further run, with no atom moved and the spins started along c. All the others leave it out.", "r²SCAN puts the magnetic metals Cr, Fe and Co too low in energy beside many of their compounds, so one that has been made can seem unstable, most of all where that element is among its competing phases.", "Plain r²SCAN's moments in the antiferromagnetic metals that we tested were about right where the measured ones are large, but 1 to 2 μB too high where those are about 2 μB or less. Plain r²SCAN also gives moments, small or large, to many metals that have no magnetic order."], "caution": "Some of these results are doubtful; see the notes after them.", "values": {"magnetic_order": "antiferromagnetic", "kind_of_order_is_decided_in_this_method": true, "net_moment_μB_per_formula_unit": 0.0, "site_moments_μB": {"Fe": [3.21, -3.21], "Ni1": [0.6, -0.6], "Ni2": [0.48, -0.48]}, "with_spin_orbit": {"sizes_of_spin_moments_μB": {"Fe": 3.21, "Ni": {"from": 0.47, "to": 0.59}}}, "without_it_on_the_same_k_points": {"sizes_of_spin_moments_μB": {"Fe": 3.21, "Ni": {"from": 0.47, "to": 0.59}}}, "list_of_orders": [{"order": "the ground state's order (spins opposed in none of the Fe–Fe pairs at 3.55 Å, none at 7.10 Å and all at 7.15 Å)", "energy_meV_per_magnetic_atom": -28}, {"order": "parallel spins", "energy_meV_per_magnetic_atom": 0}, {"order": "spins opposed in half of the Fe–Fe pairs at 3.55 Å, none at 7.10 Å and none at 7.15 Å", "energy_meV_per_magnetic_atom": 103}, {"order": "spins opposed in half of the Fe–Fe pairs at 3.55 Å, none at 7.10 Å and all at 7.15 Å", "energy_meV_per_magnetic_atom": 104}, {"order": "spins opposed in all of the Fe–Fe pairs at 3.55 Å, none at 7.10 Å and all at 7.15 Å", "energy_meV_per_magnetic_atom": 136}]}, "structure": {"cell": {"a": 3.551, "c": 7.146}, "sites": [["Fe", "1a", 0, 0, 0], ["Ni", "1c", 0.5, 0.5, 0], ["Ni", "4i", 0, 0.5, 0.2395], ["Sb", "1d", 0.5, 0.5, 0.5]], "relaxed_in": "r²SCAN", "starting_structure": "a calculated one from the Alexandria database"}, "ground_state": {"method": "r²SCAN", "program": "dft", "energy_above_hull_meV_per_atom": 91}, "notes_on_the_results": {"notes": ["By their coarse meshes of k-points, the list's energies can be several meV off.", "Spins are parallel out to 7.10 Å, and opposed in all of the Fe–Fe pairs at 7.15 Å and in all of the Ni1–Ni1 pairs at 7.15 Å. That leaves out the Ni atoms with smaller moments. The spins form alternating (001) layers, 7.1 Å apart.", "This is the lowest state found from eight collinear starts. The list's distances and energies, per magnetic atom, are from rougher runs with fewer k-points, on the structure relaxed from parallel spins. With the full k-points, and relaxed only where that promised a gain, this state lies 31 meV per magnetic atom below parallel spins. Relaxing this order promised next to no gain, so its structure is the one to which the parallel start relaxed. The list leaves out further states, from +145 up. The atoms that count as magnetic here are all of the Fe and 1/5 of the Ni."]}}